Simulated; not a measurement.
{"formula": "Sc6MoO12", "space_group": "R-3", "property": "spin–orbit splittings at the band edges", "method": {"name": "r²SCAN with spin–orbit coupling", "program": "dft", "known_error": "In our tests on 11 semiconductors with no atom heavier than tellurium, r²SCAN's split-off energies were typically 5% under the measured ones (in Carrier and Wei, arXiv:cond-mat/0403409), while its gaps are usually too narrow, and its spin splittings have had only one test against measurement (Sakano et al., arXiv:1205.3005)."}, "notes": ["The bands, and so the gap, were made self-consistent with spin–orbit coupling, with no atom moved.", "The crystal has an inversion, which with time reversal keeps every level twofold, so no band's spins are split.", "Coordinates of k are in the reciprocal axes of the conventional cell.", "The remaining notes are on the crystal's structure and ground state.", "The gap in r²SCAN is typically 20 to 30% too narrow, by our tests."], "structure": {"cell": {"a": 9.228, "c": 8.729}, "sites": [["Sc", "18f", 0.0336, 0.2504, 0.6391], ["Mo", "3a", 0, 0, 0], ["O", "18f", 0.0251, 0.185, 0.8798], ["O", "18f", 0.0245, 0.217, 0.3946]], "relaxed_in": "r²SCAN", "starting_structure": "a calculated one from the Alexandria database"}, "values": {"r²SCAN_gap_without_the_coupling_eV": 2.81, "r²SCAN_gap_with_the_coupling_eV": 2.8, "valence_top_at": "Γ", "conduction_bottom_at": "near k = (0.01, 0, 1.01)", "valence_spin_splitting_meV": 0, "valence_spin_splitting_coefficient_α_eV_Å": 0, "conduction_spin_splitting_meV": 0, "conduction_spin_splitting_coefficient_α_eV_Å": 0}, "ground_state": {"method": "r²SCAN", "program": "dft", "energy_above_hull_meV_per_atom": 9, "magnetic_order": "none"}, "notes_on_the_results": {"notes": ["Without the coupling, the valence edge at Γ has three levels within 218 meV. With it, the second pair of levels there lies 206 meV lower than the first, and the third 234 meV lower. The closest fit to one threefold level has a split-off energy of 40 meV. That doesn't count as a value, since unrelated levels can fit so small an energy by chance.", "Without the coupling, the conduction edge isn't a threefold level that lies clear of the other bands, so it gets no split-off energy."]}, "run_times": {"this_property": ["r²SCAN+SOC single point with band energies (19 atoms, 54 k-points, with a search for the band edges): 97 s on 16 vCPUs (AMD EPYC)."]}}